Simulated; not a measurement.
{"formula": "LaAtBr2", "space_group": "P2_1/m", "property": "relaxed structure and formation energy", "method": {"name": "r²SCAN+rVV10", "program": "our DFT code", "known_error": "On compounds with a large volume per atom in our tests, it missed measured formation enthalpies by 0.06 eV per atom and volumes by 1.7% on average."}, "notes": ["A learned potential took the relaxation's first steps, and DFT finished it. No distortion of lower symmetry was looked for, except any that an order of spins or orbitals brings, so the crystal may be unstable against one.", "The values with spin–orbit coupling rest on a further run, with no atom moved. All the others leave it out. In our tests on six compounds, our DFT code and VASP differed by 0.01 eV per atom on average in the coupling's effect on the formation energy.", "The hull is built from a list of measured and predicted phases of these elements, in the same method. Most of those were relaxed by a learned potential and then loosely by DFT, which in a few left the potential's cell as it was.", "A label such as Br1 counts that element's sites, in the structure's order.", "Our list of phases has no other structure of this formula, so none was compared.", "Nearly all the compounds of At from which the hull is built are copies of like elements' compounds, so a missing competing phase is likelier than usual.", "Spin–orbit coupling, left out unless a result names it, is strong in At. In our r²SCAN tests it raised four astatides' formation energies by 0.2 eV per At atom, lowered KAtF₄'s by as much, and narrowed the astatides' gaps by up to 0.9 eV.", "Astatine has no stable isotope, so this crystal is radioactive.", "The gap of a halide in r²SCAN+rVV10 is typically 25 to 35% too narrow, by our tests.", "With spin–orbit coupling a gap in r²SCAN+rVV10 is usually too narrow, so it needn't be nearer the real one than the gap without."], "structure": {"cell": {"a": 7.791, "b": 4.607, "c": 8.355, "beta": 114.88}, "sites": [["La", "2e", 0.1746, 0.25, 0.3391], ["At", "2e", 0.7593, 0.25, 0.9306], ["Br", "2e", 0.0987, 0.25, 0.6821], ["Br", "2e", 0.6035, 0.25, 0.4085]], "relaxed_in": "r²SCAN+rVV10", "before_relaxation": {"source": "a guess, made by putting other elements into another crystal's structure, with its cell estimated from like compounds, by learned potentials and a fit to DFT's volumes", "space_group": "P2_1/m", "cell": {"a": 7.97, "b": 4.582, "c": 8.522, "beta": 114.66}, "sites": [["La", "2e", 0.1837, 0.25, 0.3558], ["At", "2e", 0.7629, 0.25, 0.923], ["Br", "2e", 0.0917, 0.25, 0.6831], ["Br", "2e", 0.5989, 0.25, 0.4032]]}}, "values": {"formation_energy_eV_per_atom": -2.03, "energy_above_hull_meV_per_atom": 1, "band_gap_eV": 2.67, "gap_is_direct": true, "least_direct_gap_eV": 2.67, "density_g_per_cm3": 6.21, "volume_Å3_per_atom": 34.01, "magnetic_order": "none", "formation_energy_with_spin_orbit_eV_per_atom": -1.979, "band_gap_with_spin_orbit_eV": 2.04, "least_direct_gap_with_spin_orbit_eV": 2.04, "dimensions_of_bonding": 3, "is_polar": false, "nearest_neighbours_Å": {"La–Br": 3.09, "La–At": 3.41}, "neighbours": {"La": "6 Br at 3.09 to 3.16 Å and 3 At (2 at 3.41 and 1 at 3.58 Å)", "At": "3 La (2 at 3.41 and 1 at 3.58 Å)", "Br1": "3 La (2 at 3.09 and 1 at 3.16 Å)", "Br2": "3 La (2 at 3.11 and 1 at 3.14 Å)"}, "lowest_mixture_of_other_formulas": [{"formula": "LaBr3", "space_group": "P6_3/m", "share_of_atoms": 0.667, "formation_energy_eV_per_atom": -2.301, "structure_is_from": "the Materials Project"}, {"formula": "LaAt3", "space_group": "Cmcm", "share_of_atoms": 0.333, "formation_energy_eV_per_atom": -1.492, "structure_is_by_analogy": true}], "energy_above_that_mixture_meV_per_atom": 1}, "notes_on_the_results": {"notes": ["Through its 6 Br, La shares edges with 6 La. That count leaves out At.", "The formation energy is relative to double hcp La, solid At₂ (a calculated form, as the solid has never been made) and solid Br₂.", "The relaxed crystal is itself among the listed phases, one built by analogy with a form of LaIBr₂.", "No moments survive from a start with parallel spins.", "The band gap is direct, at Γ."]}, "run_times": {"relaxation_and_ground_state": ["The learned potential PET-MAD, first guess at the structure, which DFT may not use (8 atoms): 10 s on 4 vCPUs (AMD EPYC).", "Our DFT code, r²SCAN+rVV10 single point, 3 runs (8 atoms): from 16 s (24 k-points) to 52 s (32 k-points, spin-polarised) on 4 vCPUs (Intel Xeon), summing to 1.7 min.", "Our DFT code, r²SCAN+rVV10 relaxation (8 atoms, 32 k-points, 23 steps): 5.6 min on 4 vCPUs (Intel Xeon).", "Our DFT code, r²SCAN+rVV10 single point with band energies (8 atoms, 36 k-points, bands at 96 k-points): 13 s on 16 vCPUs (Intel Xeon).", "Our DFT code, r²SCAN+rVV10 single point with band energies (8 atoms, 36 k-points, bands at 5 k-points): 18 s on 4 vCPUs (Intel Xeon).", "Our DFT code, r²SCAN+rVV10+SOC single point with band energies, 2 runs (8 atoms, 24 k-points): 34 s (bands at 12 k-points) and 4.8 min (with a search for the band edges over many further k-points) on 16 vCPUs (Intel Xeon).", "Together these used 2.0 vCPU-hours."]}}